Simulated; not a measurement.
{"formula": "Sb2Te3", "space_group": "R-3m", "property": "a dopant's or impurity's charge states, levels and formation energy", "of": {"defect": "Mo on Sb's site"}, "series": ["Guests on Sb's site in Sb2Te3 (R-3m)", "Mo on Sb's site in different crystals"], "results": {"r²SCAN+rVV10": {"method": {"name": "r²SCAN+rVV10 supercell at one k-point, searched from several starting structures in PBEsol, corrected for its size, and set against HSE06's band edges, with the energies of the states that are stable or nearly so from a larger supercell of 95 atoms at four k-points", "program": "VASP 6.6.1 for the supercells and the alignment of the band edges, and our DFT code for the host's permittivities, gap in HSE06 and competing phases, with our own scripts for the search, the relaxations and the size correction", "known_error": "As it's run here, against 33 measured levels of 4d and 5d metals on a site (21 in Si or Ge), this method was 0.18 eV off on average, or 14% of the gap (35% at worst), and mostly too high, where guessing mid-gap is 26% off. Any that it didn't find in the gap (5) count as at its edge. That passed our mark. For impurities of all sorts it missed our pass mark in Ge, since it lacked over a fifth of the levels and it often mistook the change from one guest to another: 29 levels were 24% of the gap off on average, and mostly too high. The tests of the method as it's run here weren't blind: the calculation, and our rules for which values count, were refined after results on those cases had been seen, though nothing was fitted to them. Formation energies were checked only for 8 interstitial 3d metals in Si, and were 0.43 eV (16%) from measured ones on average, and mostly too low.", "formation_energies": "They are VASP's, all lowered by 0.03 eV, which is our DFT code's difference from it on single points at a charge of 0, each with its own elements. That is because VASP's PAW files here are lighter."}, "values": {"host_band_gap_in_HSE06_eV": 0.43, "stable_charges": [0], "further_charges_may_be_stable": true, "transition_levels": [], "formation_energy_with_fermi_level_at_valence_band_top_eV": {"+1": 1.17, "0": 0.85}, "formation_energy_with_fermi_level_in_mid_gap_eV": 0.85, "growth_for_these_energies": {"favours_the_defect": "most", "chemical_potentials_from_elements_at_0_K_eV": {"Mo": -0.48, "Sb": 0.0}, "in_equilibrium_with": ["elemental Sb", "solid MoTe₂ from the Materials Project"]}, "unpaired_electrons": {"0": 3}}, "bader_charges": {"method": "Bader's partition of r²SCAN+rVV10's density in our DFT code, on VASP's structures and spins, in units of e. They are usually much smaller than formal charges.", "by_the_cell's_charge": {"0": {"guest": 0.89, "atom_that_it_replaces": 0.59, "nearest_neighbours": [{"element": "Te", "count": 6, "mean_charge": -0.48, "in_the_perfect_crystal": -0.42}]}}}, "second_code": {"method": "Our DFT code repeated the stable states in r²SCAN+rVV10 as single points on VASP's structures and spins, with its own PAW files and its own energies of the elements. It then searched each for a lower electronic state, with the spin free and the atoms held. The structures, the band edges, any change in a larger supercell and any hydrogen-like estimate are taken from the first calculation, so those aren't checked.", "formation_energy_from_the_elements_in_mid_gap": {"VASP_eV": 0.4, "dft_eV": 0.37, "difference_as_percent": -7.5}, "search_by_charge": {"0": "It found no state more than 0.05 eV lower."}}}, "HSE06": {"method": {"name": "HSE06 supercell at one k-point, with the atoms relaxed from where r²SCAN+rVV10 left them after a search in PBEsol, and corrected for its size, with r²SCAN+rVV10's changes of energy in a larger supercell of 95 atoms at four k-points", "program": "Our DFT code, after the semilocal runs in VASP 6.6.1, with our own scripts for the search, the relaxations and the size correction", "known_error": "As it's run here, against 33 measured levels of 4d and 5d metals on a site (21 in Si or Ge), this method was 0.12 eV off on average, or 10% of the gap (32% at worst), and mostly too high, where guessing mid-gap is 26% off. Any that it didn't find in the gap (6) count as at its edge. That passed our mark. For impurities of all sorts it missed our pass mark in Ge, since it lacked over a fifth of the levels and it often mistook the change from one guest to another: 30 levels were 24% of the gap off on average, and mostly too high. The tests of the method as it's run here weren't blind: the calculation, and our rules for which values count, were refined after results on those cases had been seen, though nothing was fitted to them."}, "values": {"host_band_gap_eV": 0.47, "stable_charges": [0], "transition_levels": []}}, "DD-RSH-CAM": {"method": {"name": "DD-RSH-CAM supercell at one k-point, with the atoms relaxed from where r²SCAN+rVV10 left them after a search in PBEsol, and corrected for its size, with r²SCAN+rVV10's changes of energy in a larger supercell of 95 atoms at four k-points", "program": "Our DFT code, after the semilocal runs in VASP 6.6.1, with our own scripts for the search, the relaxations and the size correction", "known_error": "As it's run here, against 31 measured levels of 4d and 5d metals on a site (21 in Si or Ge), this method was 0.17 eV off on average, or 13% of the gap (32% at worst), and mostly too high, where guessing mid-gap is 25% off. Any that it didn't find in the gap (6) count as at its edge. That passed our mark. It gave no value for 2 more. For impurities of all sorts it missed our pass mark in Ge, since it lacked over a fifth of the levels and it often mistook the change from one guest to another: 30 levels were 23% of the gap off on average, and mostly too high. The tests of the method as it's run here weren't blind: the calculation, and our rules for which values count, were refined after results on those cases had been seen, though nothing was fitted to them."}, "values": {"host_band_gap_eV": 0.28, "stable_charges": [0], "transition_levels": []}}}, "formation_energy_from_the_elements_in_mid_gap": {"about": "The guest comes from its element at 0 K, and any atom that it replaces returns to its own, so no compound limits their chemical potentials. The Fermi level is in the middle of HSE06's gap, and each method has its own lowest charge there. The elements have r²SCAN's structures and magnetic orders in each method, but for weak moments and moves worth under 0.05 eV, and any change that r²SCAN found in a larger supercell is added in each. Unless it's noted otherwise, the r²SCAN and rev-vdW-DF2 values are VASP's, shifted by our DFT code's difference from it on single points in r²SCAN. The HSE06 value comes from the same code and supercells as its levels, with no dispersion forces. The rev-vdW-DF2 value comes from single points in VASP on r²SCAN's structures and spins, at each charge within 0.5 eV of the lowest in r²SCAN. HSE06's and rev-vdW-DF2's formation energies haven't been checked against measurements. HSE06's value rests on elemental Mo, and a hybrid is poorly suited to a metal with partly filled d bands.", "r²SCAN+rVV10": {"program": "VASP, shifted towards our DFT code", "charge": 0, "energy_eV": 0.37}, "HSE06": {"program": "our DFT code", "charge": 0, "energy_eV": 0.05, "by_charge_with_fermi_level_at_valence_band_top_eV": {"0": 0.05}}, "rev-vdW-DF2": {"program": "VASP, shifted towards our DFT code", "charge": 0, "energy_eV": 1.0}, "agreement": {"on_the_sign": "too near zero to tell", "spread_eV": 0.95, "spread_as_percent_of_the_mean_size": 201}}, "explaining_quantities": {"about": "These are for the first supercell, and the charges that came out stable, except those whose energy is only an estimate. Each functional relaxes from the last one's structure, and stops once it's predicted to gain under 8 meV more (16 in r²SCAN, after its first step), so distances may be a few hundredths of an Å off its own minimum, or still the last one's. One k-point can split bonds that should be equal, by as much as 6% for a soft centre in a narrow gap, and so a splitting of that size doesn't show a real distortion. A guest's move off its site may be false too. Orbitals are Kohn–Sham ones at the supercell's one k-point, which misses the band edges, and count from that functional's own valence-band top with no correction for the cell's charge, so they aren't transition levels. The nearest atoms needn't all be bonded.", "host_band_edges_on_r²SCAN+rVV10's_structure_with_the_mean_potentials_aligned": {"r²SCAN+rVV10": {"valence_band_top_eV": 0.0, "conduction_band_bottom_eV": 0.26}, "HSE06": {"valence_band_top_eV": -0.16, "conduction_band_bottom_eV": 0.27}}, "host_static_permittivity_in_r²SCAN_principal_values": [32.1, 232.4, 232.4], "r²SCAN+rVV10": {"moments_and_shares": "within VASP's atomic spheres", "nearest_atoms_of_the_replaced_atom_Å": {"Te": [2.98, 3.01, 3.02, 3.16, 3.17, 3.17]}, "by_charge": {"0": {"nearest_atoms_Å": {"Te": [2.84, 2.85, 2.85, 2.88, 2.88, 2.89]}, "guest_off_its_site_Å": 0.23, "largest_move_of_a_host_atom_Å": 0.32, "the_cell's_moment_μB": 3, "moment_on_the_guest_μB": 2.43, "highest_filled_orbital": {"eV": -0.18, "percent_on_the_guest": 15}, "lowest_empty_orbital": {"eV": 0.41, "percent_on_the_guest": 4}}}}, "HSE06": {"moments_and_shares": "Hirshfeld's and Voronoi's, in our DFT code", "nearest_atoms_of_the_replaced_atom_Å": {"Te": [2.97, 3.0, 3.0, 3.15, 3.16, 3.16]}, "by_charge": {"0": {"nearest_atoms_Å": {"Te": [2.83, 2.83, 2.84, 2.84, 2.84, 2.85]}, "guest_off_its_site_Å": 0.25, "largest_move_of_a_host_atom_Å": 0.34, "the_cell's_moment_μB": 3, "moment_on_the_guest_μB": 2.46, "highest_filled_orbital": {"eV": -0.2, "percent_on_the_guest": 6}, "lowest_empty_orbital": {"eV": 0.67, "percent_on_the_guest": 2}}}}, "DD-RSH-CAM": {"moments_and_shares": "Hirshfeld's and Voronoi's, in our DFT code", "nearest_atoms_of_the_replaced_atom_Å": {"Te": [2.97, 3.0, 3.01, 3.16, 3.17, 3.17]}, "by_charge": {"0": {"nearest_atoms_Å": {"Te": [2.82, 2.83, 2.83, 2.85, 2.85, 2.85]}, "guest_off_its_site_Å": 0.26, "largest_move_of_a_host_atom_Å": 0.36, "the_cell's_moment_μB": 3, "moment_on_the_guest_μB": 2.5, "highest_filled_orbital": {"eV": -0.23, "percent_on_the_guest": 5}, "lowest_empty_orbital": {"eV": 0.49, "percent_on_the_guest": 2}}}}}, "structure": {"host": {"relaxed_in": "r²SCAN+rVV10", "relaxed_by": "our DFT code", "cell": {"a": 4.286, "c": 30.922}, "sites": [["Sb", "6c", 0, 0, 0.3973], ["Te", "3a", 0, 0, 0], ["Te", "6c", 0, 0, 0.2145]], "starting_structure": "a measured one from the Crystallography Open Database"}, "defect_in_r²SCAN+rVV10": {"supercell_vectors_Å": [[10.716, -3.712, 0.0], [-4.286, 2.475, -10.307], [0.0, 14.849, 0.0]], "the_16_nearest_atoms_from_the_guest_by_charge_Å": {"0": [["Te", -0.02, 2.26, 1.72], ["Te", 1.96, -1.13, 1.73], ["Te", -1.98, -1.14, 1.71], ["Te", -2.02, 1.18, -1.67], ["Te", 2.04, 1.19, -1.66], ["Te", 0.03, -2.34, -1.69], ["Sb", -2.09, -3.7, 0.2], ["Sb", -4.25, 0.02, 0.19], ["Sb", 4.26, 0.01, 0.24], ["Sb", -2.14, 3.71, 0.24], ["Sb", 2.15, 3.71, 0.24], ["Sb", 2.16, -3.7, 0.19], ["Sb", 0.01, 2.5, -3.76], ["Sb", -2.12, -1.22, -3.79], ["Sb", 2.17, -1.22, -3.77], ["Te", -4.27, -2.44, -1.77]]}}}, "notes": {"on all the methods": ["Charges from +3 to −3 were calculated, in a supercell of 50 atoms whose images lie 11.3 Å apart. There, at one mean-value k-point, away from Γ, VASP relaxed 49 defect structures with PBEsol, and then, with r²SCAN+rVV10, the best at each charge that the defect held. A relaxation stops, often at its first step in the second functional, once it is predicted to gain under 4 meV more in the first or 8 meV in the second (16 after its first step), and that gain is counted. One that runs out of steps may have up to 50 meV left. The size correction (after Kumagai and Oba) uses a static permittivity of 32 to over 200 by axis. Across a direct gap of only 0.29 eV that permittivity may be too large, and so the correction too small. It may also be unconverged. Of the structures in PBEsol, 12 began from random distortions, at charges of +2, +1 and 0. Where PBEsol left other forms near the best there, the lowest few were relaxed in r²SCAN+rVV10 too. That stage found no clearly lower state that is counted.", "Only the nearest neighbours are listed, so longer bonds may be left out.", "Every value leaves out spin–orbit coupling, which in r²SCAN+rVV10 narrows the host's gap by 0.16 eV (59%).", "The host was relaxed with its symmetry kept. On a coarser k-mesh that both codes took, VASP's gap with the supercell's PAW files differs from our DFT code's in HSE06 by −0.080 eV (−18.4%), and in DD-RSH-CAM by −0.078 eV (−27.9%). The conduction-band bottom is set by our DFT code's gap, so depths below it from VASP's cells would change by as much against VASP's own.", "DD-RSH-CAM's share of exact exchange comes from the electronic permittivity in r²SCAN, and wasn't made self-consistent. Fitted to the screening in the random-phase approximation on r²SCAN's bands, its inverse range is 1.18 Å⁻¹.", "Spin–orbit coupling closes the host's gap in r²SCAN, or nearly does, and may invert its bands, so that gap's change may understate how far the edges move.", "The search can still miss a lower structure. In 91 settled defects of a random sample, twelve further random starting structures at each charge that they held lowered the least energy at some Fermi level by over 0.1 eV in 11, in r²SCAN's first supercell. The median of those falls was 0.4 eV (17% of the gap), and the largest 1.9 eV. Counting unstable charges too, 27 of 424 states fell by over 0.1 eV. This record's values include no such further random structures.", "To scale any error here, 0.1 eV is 23% of this crystal's gap in HSE06. The tests and other runs of ours that the methods' notes cite mostly used earlier builds of the programs."], "on r²SCAN+rVV10": ["Aligned by the mean electrostatic potential, HSE06's valence-band top lies 0.16 eV below r²SCAN+rVV10's, and its conduction-band bottom 0.02 eV above r²SCAN+rVV10's, whose gap is 0.26 eV with the supercell's settings. Unless it is said below, a deep level stays put while those edges move, so its depth changes by that edge's shift.", "With r²SCAN+rVV10, VASP also relaxed the states that are stable or nearly so in a larger supercell, of 95 atoms whose images lie 14.9 Å apart, and corrected them likewise. That changed their energies by +0.23 eV at +1 and +0.04 eV at 0. In that cell they and the perfect crystal were last relaxed with four k-points in place of one, which by itself changed their energies by up to 0.19 eV, except that a state with a trapped or a widely spread carrier kept one, and takes that change from a state without it. The results include those changes, while the structures are the first cell's. Any other charge takes the change of the nearest one that was repeated. Counting from the valence-band top, the first cell alone gave no level in the gap.", "Where one more hole or electron leaves the structure and the other spins much as they were, the number of such carriers that are taken to move with their band edge grows by at most one, and beyond the stable charges it doesn't fall. ", "The defect is neutral at every Fermi level, with no level in the gap. No positive state was found to be stable in the gap (though the crossing (+1/0) lies only 0.33 eV inside the valence band).", "At a charge of 0, with three unpaired electrons and 84% of the atoms' spin on one Mo, it has 6 Te at 2.84 to 2.89 Å, where Sb had 6 Te at 3.00 to 3.17 Å.", "Where Mo has a partly filled d or f shell, its levels are less sure, since r²SCAN misplaces such a shell. At a charge of −1 a state with two unpaired electrons lay lowest in PBEsol, but had some of its charge in a band. So the one that was kept, with no unpaired electrons, may be an excited state, and that charge more stable than it seems. At a charge of −3 a state with two unpaired electrons lay lowest in PBEsol, but had some of its charge in a band. So the one that was kept, with no unpaired electrons, may be an excited state, and that charge more stable than it seems.", "With the Fermi level at the valence-band top, the formation energy is 1.88 eV at a charge of +3. By these runs that charge is never stable, and in a larger cell the defect may not keep it.", "No formation energy is given at a charge of −1, where the spin that lay lowest in PBEsol had some of its charge in a band, so that the one that was kept may be an excited state.", "At a charge of +2, +1 and −3, where it isn't stable, the last carriers may be the band's own, which only so small a cell holds near the defect.", "The chemical potentials rest on energies at 0 K in r²SCAN+rVV10, by our DFT code, of the elements, the host and any competing phases, each relaxed within its symmetry and searched for lower magnetic states in small cells. Those phases were picked from lists of known and predicted crystals by earlier calculations and learned potentials' estimates, so one may have been missed. Unmeasured cells that seem to be only the host with a little of the guest weren't counted."], "on HSE06": ["Our DFT code then relaxed the perfect cell and eight of the defect's structures in HSE06, on the same lattice but without dispersion forces. The perfect cell's atoms moved by up to 0.03 Å, which gained 0.04 eV, and the defect's structures were given the same moves beforehand. The valence-band top and the gap of 0.47 eV are HSE06's by our DFT code for the crystal's own cell, whose atoms were relaxed likewise, but on a k-mesh and with its symmetry kept. That widened the gap by 0.04 eV.", "At each structure's end our DFT code searched for a lower electronic state, with the net spin free. The atoms were held in that search, so it can miss a state that is lower only once they have moved. At a charge of +3 it found a state 0.20 eV lower, with a net moment of 2.0 μB, which isn't counted, since a carrier is in a band or a wide orbital there, which gains too much by exchange with itself in so small a cell. At a charge of −1 it found a state 0.68 eV lower, with a net moment of 2.0 μB, which isn't counted, since a carrier is in a band or a wide orbital there, which gains too much by exchange with itself in so small a cell. At a charge of −3 it found a state 0.34 eV lower, with a net moment of 2.0 μB, which isn't counted, since a carrier is in a band or a wide orbital there, which gains too much by exchange with itself in so small a cell.", "With r²SCAN+rVV10, VASP also relaxed the states that are stable or nearly so in a larger supercell, of 95 atoms whose images lie 14.9 Å apart, and corrected them likewise. That changed their energies by +0.23 eV at +1 and +0.04 eV at 0. In that cell they and the perfect crystal were last relaxed with four k-points in place of one, which by itself changed their energies by up to 0.19 eV, except that a state with a trapped or a widely spread carrier kept one, and takes that change from a state without it. HSE06 wasn't run in that cell, and its energies at those charges are given the same changes. Any other charge takes the change of the nearest one that was repeated.", "The defect is neutral at every Fermi level, with no level found in the gap. No positive state was found to be stable in the gap (though the crossing (+3/0) lies only 0.38 eV inside the valence band). No negative state was found to be stable in the gap.", "Counting from the valence-band top, the study from r²SCAN+rVV10's energies, in HSE06's gap of 0.43 eV on r²SCAN's structure, has no level in the gap.", "At a charge of 0, with three unpaired electrons and 82% of the atoms' spin on one Mo, it has 6 Te at 2.84 Å, where Sb had 6 Te at 2.99 to 3.16 Å, and lies 0.3 Å off the site.", "In HSE06 some of the charge is in a band at a charge of +2 and +1, so those are left out.", "The defect's own relaxation in HSE06 gained 0.05 eV at +3, 0.03 eV at 0, 0.04 eV at −1 and 0.02 eV at −3.", "Where Mo has a partly filled d or f shell, its levels are less sure, since its starting structures and spins come from semilocal functionals, and a hybrid too can misplace such a shell."], "on DD-RSH-CAM": ["Our DFT code then relaxed the perfect cell and eight of the defect's structures in DD-RSH-CAM, on the same lattice but without dispersion forces. The perfect cell's atoms moved by up to 0.01 Å, which gained 0.00 eV, and the defect's structures were given the same moves beforehand. The valence-band top and the gap of 0.28 eV are DD-RSH-CAM's by our DFT code for the crystal's own cell, whose atoms were relaxed likewise, but on a k-mesh and with its symmetry kept. That hardly changed the gap. DD-RSH-CAM's share of exact exchange falls from 100% at short range to 3% at long range, which is the inverse of the crystal's electronic permittivity, and is half way between at 0.4 Å.", "At each structure's end our DFT code searched for a lower electronic state, with the net spin free. The atoms were held in that search, so it can miss a state that is lower only once they have moved. At a charge of +3 it found a state 0.35 eV lower, with a net moment of 2.0 μB, which isn't counted, since a carrier is in a band or a wide orbital there, which gains too much by exchange with itself in so small a cell. At a charge of −1 it found a state 0.78 eV lower, with a net moment of 2.0 μB, which isn't counted, since a carrier is in a band or a wide orbital there, which gains too much by exchange with itself in so small a cell. At a charge of −3 it found a state 0.39 eV lower, with a net moment of 2.0 μB, which isn't counted, since a carrier is in a band or a wide orbital there, which gains too much by exchange with itself in so small a cell.", "With r²SCAN+rVV10, VASP also relaxed the states that are stable or nearly so in a larger supercell, of 95 atoms whose images lie 14.9 Å apart, and corrected them likewise. That changed their energies by +0.23 eV at +1 and +0.04 eV at 0. In that cell they and the perfect crystal were last relaxed with four k-points in place of one, which by itself changed their energies by up to 0.19 eV, except that a state with a trapped or a widely spread carrier kept one, and takes that change from a state without it. DD-RSH-CAM wasn't run in that cell, and its energies at those charges are given the same changes. Any other charge takes the change of the nearest one that was repeated.", "The defect is neutral at every Fermi level, with no level found in the gap. No positive state was found to be stable in the gap. No negative state was found to be stable in the gap.", "Counting from the valence-band top, the study from r²SCAN+rVV10's energies, in HSE06's gap of 0.4 eV, has no level in the gap.", "At a charge of 0, with three unpaired electrons and 83% of the atoms' spin on one Mo, it has 6 Te at 2.82 to 2.85 Å, where Sb had 6 Te at 2.99 to 3.17 Å, and lies 0.3 Å off the site.", "In DD-RSH-CAM some of the charge is in a band at a charge of +2 and +1, so those are left out.", "The defect's own relaxation in DD-RSH-CAM gained 0.04 eV at +3, 0.01 eV at 0, 0.03 eV at −1 and 0.01 eV at −3.", "Where Mo has a partly filled d or f shell, its levels are less sure, since its starting structures and spins come from semilocal functionals, and a hybrid too can misplace such a shell."]}, "run_times": ["HSE06 single point, with a search for lower states, in our DFT code (50 atoms): 193 s on 8 vCPUs (AMD EPYC).", "HSE06 relaxation, with a search for lower states, in our DFT code, 9 runs (50 atoms): 161 to 2,034 s each on 8 vCPUs (AMD EPYC, Intel Xeon).", "HSE06 band edges of the host in our DFT code (5 atoms): 8 s on 16 vCPUs (AMD EPYC).", "HSE06 relaxation of the host's own cell in our DFT code (5 atoms): 22 s on 8 vCPUs (Intel Xeon).", "HSE06 band edges of the host in our DFT code (5 atoms): 18 s on 8 vCPUs (Intel Xeon).", "DD-RSH-CAM single point, with a search for lower states, in our DFT code (50 atoms): 222 s on 8 vCPUs (AMD EPYC).", "DD-RSH-CAM relaxation, with a search for lower states, in our DFT code, 9 runs (50 atoms): 157 to 1,507 s each on 8 vCPUs (AMD EPYC, Intel Xeon).", "DD-RSH-CAM band edges of the host in our DFT code (5 atoms): 7 s on 16 vCPUs (AMD EPYC).", "DD-RSH-CAM relaxation of the host's own cell in our DFT code (5 atoms): 43 s on 8 vCPUs (Intel Xeon).", "DD-RSH-CAM band edges of the host in our DFT code (5 atoms): 16 s on 8 vCPUs (AMD EPYC).", "HSE06 single point of a reference in our DFT code, 2 runs (1 to 2 atoms): 11 to 18 s each on 8 vCPUs (AMD EPYC).", "r²SCAN+rVV10 single point, with a search for lower states, in our DFT code, 2 runs (50 atoms): 116 to 266 s each on 8 vCPUs (Intel Xeon).", "r²SCAN+rVV10 single point of a reference in our DFT code, 2 runs (1 to 2 atoms): 4 to 10 s each on 8 vCPUs (AMD EPYC)."]}